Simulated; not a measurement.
{"formula": "Ca2(SO4)2·H2O", "space_group": "C2", "property": "effective masses", "method": {"name": "r²SCAN without spin–orbit coupling or phonons, as the bare bands' conductivity masses, averaged over each edge's carriers at 300 K", "program": "The DFT code and BoltzTraP2 26.3.1", "known_error": "We have no test on bands as narrow as its holes', whose masses depend strongly on the functional, and whose real carriers often hop as small polarons, while in our tests the electrons' masses of 12 semiconductors were 8% off HSE06's."}, "notes": ["A carrier's mass is the harmonic mean over directions.", "The distance to the next band is the least at one k-point, among the states within 0.1 eV of the edge.", "A density-of-states mass gives the effective density of states at 300 K, and can lie under the conductivity mass where a band isn't parabolic.", "Coordinates of k are in the reciprocal axes of the conventional cell.", "The remaining notes are on the crystal's structure and ground state.", "The gap in r²SCAN is typically 20 to 30% too narrow, by our tests."], "caution": "The crystal's structure or ground state is in some doubt; see the notes after the results.", "values": {"electron_mass_mₑ": 0.59, "electron_masses_by_direction_mₑ": {"at 10° from c": 0.6, "across that direction": 0.58}, "electron_density_of_states_mass_mₑ": 0.58, "effective_density_of_conduction_states_at_300_K_per_cm3": 1.1e+19, "conduction_bottom_at": "Γ", "distance_to_the_next_conduction_band_eV": 0.95, "hole_mass_mₑ": 28, "hole_masses_by_direction_mₑ": {"at 19° from the normal to the ab plane": 24, "along b": 29, "at 19° from a": 33}, "hole_density_of_states_mass_mₑ": 17, "effective_density_of_valence_states_at_300_K_per_cm3": 1.8e+21, "valence_top_at": "zone-boundary point k = (0.5, 0.5, −0.5)", "distance_to_the_next_valence_band_eV": 0.0}, "structure": {"cell": {"a": 17.414, "b": 6.92, "c": 12.015, "beta": 133.45}, "sites": [["Ca", "2a", 0, 0, 0], ["Ca", "2b", 0, 0.5064, 0.5], ["Ca", "4c", 0.1623, 0.1624, 0.4455], ["Ca", "4c", 0.1644, 0.7091, 0.9285], ["H", "4c", 0.0285, 0.4258, 0.085], ["H", "4c", 0.1753, 0.0158, 0.7008], ["H", "4c", 0.2363, 0.8765, 0.6838], ["S", "4c", 0.0795, 0.6703, 0.3047], ["S", "4c", 0.0862, 0.1908, 0.8098], ["S", "4c", 0.2472, 0.5054, 0.7465], ["O", "2a", 0, 0.3419, 0], ["O", "4c", 0.0128, 0.1099, 0.8198], ["O", "4c", 0.0089, 0.7161, 0.139], ["O", "4c", 0.0113, 0.6754, 0.3375], ["O", "4c", 0.0219, 0.2452, 0.6484], ["O", "4c", 0.128, 0.4794, 0.3361], ["O", "4c", 0.1475, 0.3554, 0.9151], ["O", "4c", 0.1924, -0.009, 0.6408], ["O", "4c", 0.1658, 0.0406, 0.8569], ["O", "4c", 0.1653, 0.8145, 0.4003], ["O", "4c", 0.1704, 0.3894, 0.6066], ["O", "4c", 0.1876, 0.1273, 0.2629], ["O", "4c", 0.179, 0.8811, 0.116], ["O", "4c", 0.1835, 0.6282, 0.7586]], "relaxed_in": "r²SCAN", "starting_structure": "a measured one from the Crystallography Open Database"}, "ground_state": {"method": "r²SCAN", "program": "dft", "energy_above_hull_meV_per_atom": 9, "magnetic_order": "none"}, "notes_on_the_results": {"notes": ["The valence band comes within 0.02 eV of its top at Γ too.", "The remaining notes are on the crystal's structure and ground state.", "The crystal's relaxation moved far from the starting structure."]}, "run_times": {"this_property": ["r²SCAN single point with band energies, 6 runs (45 atoms, 24 k-points): from 13 s (bands at 1 k-point) to 4.0 min (bands at 320 k-points) on 16 vCPUs (AMD EPYC), summing to 9.4 min.", "BoltzTraP2, band interpolation and Boltzmann transport (45 atoms, 14 bands, 253 irreducible k-points): 5 s on 4 vCPUs (Intel Xeon).", "Together these used 2.5 vCPU-hours."]}}